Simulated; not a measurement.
{"material": "amorphous Si₁₄Ge₁₃Te₆₁Se₁₂", "family": "selector and phase-change alloys", "design": {"base": "Te", "second": "Se", "second_percent": 12, "third": "Ge", "third_percent": 13, "fourth": "Si", "fourth_percent": 14}, "nominal_atomic_percent": {"Ge": 13.0, "Se": 12.0, "Si": 14.0, "Te": 61.0}, "method": "One cell of this glass, which learned potentials quenched from the melt and DFT then relaxed. One cell's values scatter about the glass's. The melts were cooled under a load, which was chosen to bring six trial glasses near their measured densities. So fast a quench leaves more disorder than a real glass has, and the composition may really crystallise or unmix. VASP then calculated the cells in r²SCAN+rVV10 at one k-point, without spin. A cell counts as relaxed if no force is over 0.15 eV/Å. A learned potential proposes how the ions follow a strain or a field, and directions in which it slides are pinned. That can leave one cell's modulus a fifth too high. The moduli are Voigt's averages, an upper bound. Neighbours are counted within 0.4 Å of the sum of their covalent radii but not across four-membered rings, and their means are over the atoms. The mean bond length averages each kind of bond's median. The formation energy is from the elements' crystals and molecules, whose runs had their own cutoff and k-meshes, with no correction. The electrons' responses are plain r²SCAN's. The spectrum is of independent electrons on a finer mesh, with the empty bands raised by HSE06's shift. Tauc's line is fitted where α is 100,000 to 400,000 per cm. The index is at 1550 nm, from that spectrum alone. The index leaves out the defects' absorption, below the Tauc gap or under 0.25 eV in r²SCAN. A nearly gapless cell's index can be a fifth from the others'.", "check_against_measurements": {"summary": "Against measurements on chalcogenide films and glasses, this method's mean error, and its root-mean-square error in a change, were: density 3% low and 4% (32 cases, and 1 with no value); Young's modulus 14% low and 20% (32 cases); index 7% high and 11% (18 cases); dielectric constant κ 4% high and 24% (8 cases, and 2 with no value); Tauc gap 22% low and 29% (27 cases). Over amorphous materials of all sorts, they were 1% high and 2% for 50 bond lengths, and 1% high and 13% for 53 coordination numbers. Between like materials the Tauc gap did no better than predicting no change. There were too few cases to judge dielectric constant κ. No formation energy or thermal conductivity was compared.", "properties": {"density": {"bar": "met", "least_change_taken_as_resolved": "10%"}, "Young's modulus": {"bar": "missed, with an error in a change of 20%, against a bar of 13% and 44% for predicting no change", "least_change_taken_as_resolved": "22%"}, "refractive index": {"bar": "missed, with an error in a change of 11%, against a bar of 3.5% and 22% for predicting no change", "least_change_taken_as_resolved": "13%"}, "mean bond length": {"bar": "missed, with an error in a change of 2.7% among films, against a bar of 2% and 22% for predicting no change", "least_change_taken_as_resolved": "4%"}, "mean coordination number": {"bar": "missed, with an error in a change of 13% (15% among films), against a bar of 10% and 69% for predicting no change", "least_change_taken_as_resolved": "17%"}}, "failed": {"Tauc gap, between like materials": "an error in a change of 29%, against a bar of 9% and 24% for predicting no change"}}, "atoms_in_the_cell": {"Ge": 13, "Se": 12, "Si": 14, "Te": 61}, "density_g_per_cm3": 4.818, "youngs_modulus_gpa": 17.485, "mean_coordination": 2.64, "mean_bond_length_angstrom": 2.588, "formation_energy_ev_per_atom": -0.019, "bulk_modulus_gpa": 12.7, "shear_modulus_gpa": 6.881, "failures": [], "structure_from_the_learned_potential": {"cubic_cell_side_angstrom": 15.117, "positions_angstrom": {"Ge": [[1.732, 13.964, 3.569], [12.583, 3.121, 1.511], [12.515, 10.008, 14.27], [1.938, 1.843, 13.016], [14.896, 9.6, 2.209], [2.065, 8.618, 5.565], [8.974, 1.413, 4.545], [8.955, 13.476, 1.63], [14.008, 9.135, 12.473], [1.266, 10.738, 0.399], [10.901, 13.495, 13.219], [13.283, 1.105, 11.708], [8.116, 4.044, 11.217]], "Se": [[10.949, 2.579, 5.191], [9.188, 14.18, 4.858], [5.429, 13.504, 5.316], [13.551, 3.405, 14.45], [7.665, 2.904, 9.161], [4.101, 11.506, 8.189], [7.08, 1.733, 5.982], [10.547, 12.626, 11.005], [13.138, 8.463, 0.991], [4.569, 4.295, 8.023], [3.566, 10.297, 1.033], [10.452, 6.407, 8.977]], "Si": [[4.546, 8.562, 15.057], [7.309, 14.577, 6.085], [15.014, 2.453, 4.624], [2.171, 12.001, 7.055], [1.154, 8.619, 7.883], [12.029, 1.106, 6.605], [9.21, 7.42, 7.315], [6.76, 4.892, 8.479], [9.761, 9.583, 4.182], [10.56, 8.098, 10.527], [4.147, 4.908, 14.296], [11.708, 13.849, 9.465], [5.105, 13.458, 7.596], [3.446, 6.212, 7.511]], "Te": [[11.287, 6.256, 3.561], [9.633, 1.666, 0.072], [2.16, 14.571, 11.934], [2.382, 4.166, 0.817], [11.461, 12.286, 7.547], [10.671, 0.943, 8.719], [7.741, 2.157, 2.276], [0.773, 7.544, 3.548], [8.951, 10.012, 10.041], [0.306, 10.944, 8.347], [2.371, 2.991, 4.806], [10.002, 9.773, 13.838], [6.963, 6.318, 10.559], [6.502, 9.154, 13.582], [8.941, 7.594, 2.881], [14.074, 14.244, 10.237], [1.315, 2.997, 10.634], [7.336, 8.903, 8.096], [13.714, 11.203, 3.891], [5.641, 12.864, 11.739], [5.085, 10.238, 11.464], [1.291, 13.351, 0.837], [13.692, 3.479, 10.719], [1.151, 5.315, 6.847], [4.428, 7.508, 5.594], [11.19, 11.149, 2.745], [10.603, 4.125, 11.91], [3.615, 0.928, 3.409], [8.544, 12.966, 14.122], [3.769, 0.336, 8.291], [10.326, 7.123, 12.845], [6.6, 14.797, 1.917], [12.802, 9.346, 10.128], [12.911, 13.958, 5.811], [14.554, 1.087, 14.006], [14.105, 2.497, 7.004], [6.475, 5.249, 0.067], [14.399, 7.012, 8.301], [14.581, 0.364, 3.32], [1.574, 14.471, 6.911], [6.945, 2.618, 13.102], [0.608, 7.183, 15.012], [11.082, 8.634, 6.129], [7.667, 10.824, 4.827], [12.976, 12.571, 14.572], [3.057, 7.864, 9.382], [14.417, 6.582, 12.7], [3.12, 7.126, 13.456], [14.143, 4.35, 3.199], [7.483, 11.231, 2.068], [7.431, 13.716, 8.458], [11.674, 0.666, 1.694], [5.332, 7.14, 1.816], [10.771, 0.953, 12.516], [7.833, 5.597, 6.239], [1.107, 10.521, 12.821], [4.426, 3.498, 12.197], [10.607, 4.783, 1.289], [3.704, 13.33, 13.812], [3.087, 1.533, 0.564], [2.295, 11.086, 4.704]]}}, "structure_relaxed_by_dft": {"cubic_cell_side_angstrom": 15.14, "positions_angstrom": {"Ge": [[1.851, 14.089, 3.584], [12.632, 3.175, 1.383], [12.414, 10.034, 14.349], [1.911, 1.444, 12.828], [14.802, 9.598, 2.245], [2.057, 8.78, 5.571], [8.951, 1.449, 4.562], [9.02, 13.421, 1.905], [13.917, 9.113, 12.608], [1.217, 10.746, 0.539], [11.194, 13.754, 13.359], [13.229, 1.21, 11.595], [8.14, 4.123, 11.245]], "Se": [[10.937, 2.609, 5.171], [9.206, 14.249, 4.963], [5.432, 13.606, 5.449], [13.591, 3.397, 14.343], [7.731, 3.004, 9.161], [4.148, 11.502, 8.245], [7.095, 1.789, 6.037], [10.656, 12.74, 11.163], [13.065, 8.435, 1.018], [4.625, 4.361, 7.928], [3.498, 10.186, 1.153], [10.566, 6.516, 8.977]], "Si": [[4.457, 8.469, 0.012], [7.327, 14.661, 6.194], [15.019, 2.43, 4.588], [2.203, 12.083, 7.181], [1.197, 8.685, 7.909], [11.997, 1.107, 6.58], [9.318, 7.48, 7.298], [6.8, 4.978, 8.47], [9.696, 9.498, 4.152], [10.654, 8.249, 10.498], [4.036, 4.817, 14.184], [11.719, 13.852, 9.489], [5.15, 13.483, 7.723], [3.49, 6.286, 7.446]], "Te": [[11.353, 6.207, 3.491], [9.542, 1.643, 0.028], [1.719, 14.002, 12.177], [2.157, 3.969, 0.472], [11.464, 12.286, 7.555], [10.652, 0.92, 8.704], [7.644, 2.107, 2.304], [0.628, 7.606, 3.706], [9.175, 10.241, 9.847], [0.38, 10.985, 8.514], [2.364, 2.861, 4.986], [9.855, 9.854, 13.93], [7.018, 6.4, 10.566], [6.447, 9.084, 13.714], [8.947, 7.487, 2.831], [14.121, 14.497, 9.981], [1.292, 2.689, 10.449], [7.47, 9.002, 8.066], [13.588, 11.255, 3.861], [5.788, 12.853, 11.841], [5.195, 10.21, 11.513], [1.396, 13.362, 0.934], [13.835, 3.561, 10.659], [1.174, 5.468, 6.647], [4.45, 7.705, 5.592], [11.086, 11.095, 2.695], [10.613, 4.168, 12.059], [3.651, 1.091, 3.244], [9.011, 12.729, 14.389], [3.84, 0.3, 8.575], [10.419, 7.228, 12.776], [6.59, 14.681, 2.045], [12.921, 9.461, 10.197], [12.928, 13.973, 5.87], [14.566, 1.037, 13.901], [14.06, 2.549, 6.94], [6.336, 5.065, 0.066], [14.508, 7.017, 8.267], [14.657, 0.332, 3.28], [1.656, 14.562, 7.132], [6.834, 2.625, 12.996], [0.567, 7.114, 15.125], [11.174, 8.602, 6.009], [7.628, 10.71, 4.927], [13.149, 12.51, 14.626], [3.095, 7.841, 9.39], [14.351, 6.569, 12.838], [3.025, 7.114, 13.494], [14.231, 4.344, 3.098], [7.361, 11.275, 2.19], [7.472, 13.799, 8.578], [11.622, 0.728, 1.559], [5.178, 6.925, 1.827], [10.706, 1.247, 12.415], [7.84, 5.714, 6.238], [1.07, 10.388, 13.024], [4.415, 3.523, 12.019], [10.873, 5.025, 0.994], [3.872, 13.352, 13.804], [3.156, 1.394, 0.286], [2.184, 11.284, 4.759]]}}, "run_times": ["melt and quench on a learned NEP in LAMMPS, and an anneal on PET-MAD-S 1.6, 6 runs (100 atoms): 675 to 1,459 s each on 4 vCPUs (AMD EPYC, Intel Xeon).", "r²SCAN+rVV10 relaxation in VASP, 6 runs (100 atoms): 769 to 1,402 s each on 16 vCPUs (AMD EPYC, Intel Xeon).", "r²SCAN response to a field in VASP, 2 runs (100 atoms): 1,518 to 1,763 s each on 16 vCPUs (Intel Xeon).", "r²SCAN+rVV10 force constants in VASP, 2 runs (100 atoms): 580 to 800 s each on 16 vCPUs (Intel Xeon).", "r²SCAN+rVV10 elastic constants in VASP, 6 runs (100 atoms): 753 to 1,053 s each on 16 vCPUs (AMD EPYC, Intel Xeon).", "HSE06 levels in VASP, 4 runs (100 atoms): 147 to 191 s each on 16 vCPUs (AMD EPYC, Intel Xeon).", "r²SCAN optical spectrum in VASP, 4 runs (100 atoms): 435 to 524 s each on 16 vCPUs (AMD EPYC, Intel Xeon).", "r²SCAN response to a field in VASP, with no result, 2 runs: 70 to 72 s each on 16 vCPUs (Intel Xeon)."]}